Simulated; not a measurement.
{"formula": "Sr2SiO3Cl2", "space_group": "I4/m", "property": "surface energy and band edges", "of": {"face": "(1 0 1)", "termination": "half a plane of Cl, with Sr at 1.70 Å, OCl at 2.61 Å, Sr at 2.92 Å, Cl at 3.32 Å, O at 3.49 Å, half a plane of Cl at 3.66 Å and SrSi at 4.14 Å beneath it as cut"}, "method": {"name": "r²SCAN on a slab, with HSE06 for the band edges that are marked so", "program": "dft", "known_error": "In our tests on ten faces, ionisation energies were on average 0.4 eV off in HSE06 and 0.8 in r²SCAN, and up to 1.1 and 1.7 too low (MgO), and seven faces' affinities 0.3 and 0.4 eV off on average, and up to 0.9 and 1.2; the surface energy is untested."}, "notes": ["The band edges are the crystal's own, and leave out the face's states in the gap.", "The cut isn't flat, but goes round some atoms.", "The cut breaks 12.1 Sr–Cl (2.94 to 3.38 Å) and 4.9 Sr–O (2.49 Å) bonds per nm², besides 4.9 Sr–Cl (3.57 Å) contacts, for the two new faces together.", "The slab is bare and stoichiometric. A learned potential (PET-OMat) chose its cut and starting positions, from which r²SCAN relaxed it, with its middle held. A reconstruction may have been missed.", "The remaining notes are on the crystal's structure and ground state.", "The gap in r²SCAN is typically 20 to 30% too narrow, by our tests."], "caution": "Some of these results are doubtful; see the notes after them.", "values": {"surface_energy_J_per_m2": 0.6, "ionisation_energy_eV": 7.78, "electron_affinity_eV": 1.89, "ionisation_energy_hse06_eV": 8.44, "electron_affinity_hse06_eV": 1.74, "gap_at_face_eV": 4.95, "filled_surface_states_above_valence_top_eV": 0.78, "empty_surface_states_below_conduction_bottom_eV": 0.15, "tensile_surface_stress_averaged_over_directions_N_per_m": 0.6, "outer_atoms_move_out_from_slab_middle_A": {"Cl": -0.18}}, "structure": {"cell": {"a": 11.207, "c": 9.528}, "sites": [["Sr", "16i", 0.0823, 0.2512, 0.2304], ["Si", "8h", 0.3179, 0.4044, 0], ["O", "8h", 0.3366, 0.5508, 0], ["O", "16i", 0.1281, 0.7549, 0.3538], ["Cl", "4d", 0, 0.5, 0.25], ["Cl", "4e", 0, 0, 0.2029], ["Cl", "8h", 0.1, 0.7453, 0]], "relaxed_in": "r²SCAN", "starting_structure": "a calculated one from the Materials Project", "slab": {"atoms": 96, "thickness_A": 21.8, "surface_cell": {"a": 9.25, "b": 9.25, "gamma": 105.4}}}, "ground_state": {"method": "r²SCAN", "program": "dft", "energy_above_hull_meV_per_atom": 0, "magnetic_order": "none"}, "notes_on_the_results": {"notes": ["The gap at the face isn't converged with thickness: a thinner slab's is at most 4.61 eV.", "Another cut of this face gives 0.63 J/m²."]}, "run_times": {"this_property": ["The learned potential PET-OMat, first guess at the structure, which DFT may not use (32 atoms): 17 s on 4 vCPUs (AMD EPYC).", "The learned potential PET-OMat, screening and relaxations of candidate slabs, 3 runs (at most 128 atoms): from 5.2 min (1 face) to 21 min (13 faces) on 16 vCPUs (AMD EPYC), summing to 32 min.", "r²SCAN relaxation in a fixed cell, 8 runs (4 k-points, cell with vacuum): from 33 s (64 atoms, 6 steps) to 75 s (96 atoms, 10 steps) on 16 vCPUs (AMD EPYC), summing to 6.9 min.", "r²SCAN single point, 12 runs (cell with vacuum): from 15 s (64 atoms, 6 k-points) to 62 s (96 atoms, 9 k-points) on 16 vCPUs (AMD EPYC), summing to 5.8 min.", "r²SCAN single point, 3 runs (32 atoms): from 30 s to 57 s (both of those: 36 k-points) on 4 vCPUs (AMD EPYC), summing to 2.2 min.", "r²SCAN single point with band energies, 4 runs (96 atoms, cell with vacuum): from 88 s (6 k-points, bands at 12 k-points) to 2.2 min (9 k-points, bands at 14 k-points) on 16 vCPUs (AMD EPYC), summing to 7.4 min.", "r²SCAN single point with band energies, 2 runs (32 atoms, bands at 1 k-point): 10 s (2×2×2 k-mesh) and 12 s (3×3×3 k-mesh) on 4 vCPUs (AMD EPYC).", "HSE06 single point with band energies (32 atoms, 2×2×2 k-mesh, bands at 1 k-point): 19 s on 16 vCPUs (AMD EPYC).", "HSE06 single point, 4 runs (64 atoms, 4 k-points, cell with vacuum): 1.7 to 2.3 min each on 16 vCPUs (AMD EPYC), summing to 7.8 min.", "Together these used 16 vCPU-hours.", "These runs were for 4 cuts of its faces together."]}}